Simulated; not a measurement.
{"formula": "Ti2NiSi2", "space_group": "C2/m", "property": "plasma frequency and Fermi velocity", "method": {"name": "r²SCAN", "program": "The DFT code and BoltzTraP2 26.3.1", "known_error": "In our tests on 28 metals, its plasma frequencies missed the measured ones by 13% in the median and were mostly too high, most of all in the magnets Fe and FeSn, at 1.7 and 2.6 times the measured."}, "notes": ["BoltzTraP2 interpolated the bands from 404 irreducible k-points. The sums over the Fermi surface are at 300 K, without spin–orbit coupling. The plasma frequency is Drude's, unscreened. All electrons are taken to have one mean free path λ, which isn't calculated. Correlations that make electrons heavier are left out."], "structure": {"cell": {"a": 9.421, "b": 3.725, "c": 8.92, "beta": 117.95}, "sites": [["Ti", "4i", 0.0064, 0, 0.1774], ["Ti", "4i", 0.1868, 0, 0.5995], ["Ni", "4i", 0.2834, 0, 0.1396], ["Si", "4i", 0.3586, 0, 0.9285], ["Si", "4i", 0.4759, 0, 0.6187]], "relaxed_in": "r²SCAN", "starting_structure": "a calculated one from the Alexandria database"}, "values": {"plasma_frequency_eV": 2.35, "rms_fermi_velocity_1e5_m_per_s": 2.04, "resistivity_times_mean_free_path_1e-16_ohm_m2": 20.4, "lowest_plasma_frequency_eV": 2.13, "highest_plasma_frequency_eV": 2.62, "resistivity_times_mean_free_path_along_best_axis_1e-16_ohm_m2": 17.4, "resistivity_times_mean_free_path_along_worst_axis_1e-16_ohm_m2": 24.3}, "ground_state": {"method": "r²SCAN", "program": "dft", "energy_above_hull_meV_per_atom": 32, "magnetic_order": "none"}, "notes_on_the_results": {"notes": ["The plasma frequency is 2.62 eV at 8° from [10−1], 2.26 along b and 2.13 at 11° from [101], with a root mean square of 2.35. On their own k-mesh, these sums have 0.70 states per eV and atom at the Fermi level.", "The resistivity times λ is 17.4 × 10⁻¹⁶ Ω m² along [10−1], 20.7 along b and 24.3 at 3° from [101], with a harmonic mean of 20.4."]}, "run_times": {"this_property": ["r²SCAN single point with band energies, 3 runs (10 atoms, 450 k-points): from 11 s (bands at 148 k-points) to 17 s (bands at 404 k-points) on 16 vCPUs (AMD EPYC), summing to 42 s.", "BoltzTraP2, band interpolation and Boltzmann transport, 2 runs (10 atoms, 6 bands): 3 s (148 irreducible k-points) and 3 s (404 irreducible k-points) on 4 vCPUs (AMD EPYC).", "Together these used 12 vCPU-minutes."]}}